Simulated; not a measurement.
{"formula": "CuIr2S4", "space_group": "Fd-3m", "property": "vacancy", "of": {"defect": "Cu vacancy", "charge": 0}, "method": {"name": "r²SCAN supercell, relaxed in a fixed cell", "program": "dft", "known_error": "In 25 pure metals the vacancy's energy was 0.3 eV from the measured one on average and up to 1.1 eV off; no alloy or metallic compound was checked, and of magnetic compounds only two oxides, whose O vacancies were 0.3 and 0.9 eV too high."}, "notes": ["It is in a supercell of 56 atoms that repeats every 9.9 Å.", "In the compound the chemical potential of Cu is at most its element's, and wherever it is lower, the vacancy costs less by as much.", "The values leave out spin–orbit coupling."], "structure": {"origin_choice": 2, "cell": {"a": 9.856}, "sites": [["Cu", "8a", 0.125, 0.125, 0.125], ["Ir", "16d", 0.5, 0.5, 0.5], ["S", "32e", 0.2599, 0.2599, 0.2599]], "relaxed_in": "r²SCAN", "starting_structure": "a measured one from the Crystallography Open Database"}, "values": {"formation_energy_with_its_atom_put_in_its_element_eV": 1.52, "the_same_with_no_atom_moved_eV": 1.56, "element_as": "fcc Cu (space group Fm-3m)", "change_of_net_moment_muB": 0.0}, "ground_state": {"method": "r²SCAN", "program": "dft", "energy_above_hull_meV_per_atom": 0, "magnetic_order": "none"}, "notes_on_the_results": {"notes": ["Relaxing moves the nearest atoms: 4 S by 0.02 Å outwards.", "A learned potential (PET-OMat) gave DFT its first guess, and found no other low minimum by pushing the atoms around this vacancy."]}, "run_times": {"this_property": ["The learned potential PET-OMat, relaxations of a supercell with a vacancy (55 atoms, 1 defect position): 33 s on 16 vCPUs (AMD EPYC).", "r²SCAN relaxation in a fixed cell, 2 runs (3×3×3 k-mesh): 17 s (55 atoms, 3 steps) and 19 s (56 atoms, 4 steps) on 16 vCPUs (AMD EPYC).", "r²SCAN single point, 3 runs (55 atoms): from 21 s (3×3×3 k-mesh, spin-polarised) to 56 s (256 k-points) on 16 vCPUs (AMD EPYC), summing to 1.7 min.", "r²SCAN single point, 3 runs: from 7 s (14 atoms, 108 k-points) to 39 s (55 atoms, 3×3×3 k-mesh) on 4 vCPUs (AMD EPYC), summing to 64 s.", "Together these used 50 vCPU-minutes.", "Its runs, timed or not, include those on the perfect crystal, but not any shared ones behind its element's energy."]}}